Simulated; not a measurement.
{"formula": "TlSnAsTe3", "space_group": "P2_1/m", "property": "relaxed structure and formation energy", "method": {"name": "r²SCAN+rVV10", "program": "our DFT code"}, "notes": ["The values with spin–orbit coupling rest on a further run, with no atom moved. All the others leave it out. In our tests on six compounds, our DFT code and VASP differed by 0.01 eV per atom on average in the coupling's effect on the formation energy.", "The hull is built from a list of measured and predicted phases of these elements, in the same method. Most of those were relaxed by a learned potential and then loosely by DFT, which in a few left the potential's cell as it was.", "Without spin–orbit coupling, which lowers free atoms of Tl, Pb, Bi and Po, the cohesive energy is too high.", "The states at the Fermi level are averaged over about 0.1 eV.", "A label such as Te1 counts that element's sites, in the structure's order.", "Our list of phases has no other structure of this formula, so none was compared."], "structure": {"cell": {"a": 8.533, "b": 4.305, "c": 11.272, "beta": 105.37}, "sites": [["Tl", "2e", 0.2255, 0.25, 0.2913], ["Sn", "2e", 0.6253, 0.25, 0.149], ["As", "2e", 0.139, 0.25, 0.5645], ["Te", "2e", 0.0977, 0.25, 0.7846], ["Te", "2e", 0.6379, 0.25, 0.8837], ["Te", "2e", 0.6597, 0.25, 0.433]], "relaxed_in": "r²SCAN+rVV10", "before_relaxation": {"source": "a calculated one from the Alexandria database", "space_group": "P2_1/m", "cell": {"a": 8.767, "b": 4.346, "c": 11.528, "beta": 106}, "sites": [["Tl", "2e", 0.2388, 0.25, 0.2933], ["Sn", "2e", 0.6336, 0.25, 0.1476], ["As", "2e", 0.1338, 0.25, 0.5646], ["Te", "2e", 0.0907, 0.25, 0.7799], ["Te", "2e", 0.6245, 0.25, 0.8788], ["Te", "2e", 0.6669, 0.25, 0.4282]]}}, "values": {"formation_energy_eV_per_atom": -0.151, "energy_above_hull_meV_per_atom": 58, "cohesive_energy_eV_per_atom": 2.88, "band_gap_eV": 0.0, "states_at_fermi_level_per_eV_per_atom": 0.12, "unenhanced_sommerfeld_coefficient_mJ_per_K2_per_mol_of_atoms": 0.28, "density_g_per_cm3": 6.5, "volume_Å3_per_atom": 33.27, "magnetic_order": "none", "formation_energy_with_spin_orbit_eV_per_atom": -0.129, "band_gap_with_spin_orbit_eV": 0.0, "states_at_fermi_level_with_spin_orbit_per_eV_per_atom": 0.12, "dimensions_of_bonding": 3, "is_polar": false, "nearest_neighbours_Å": {"As–Te": 2.6, "Sn–Te": 3.02, "Tl–Te": 3.33}, "neighbours": {"Tl": "7 Te at 3.33 to 3.69 Å and 1 As at 3.35 Å", "Sn": "6 Te (1 at 3.02, 2 at 3.06 and 3 at 3.14 Å) [SnTe₆ octahedron, angles 84 to 96°]", "As": "3 Te (1 at 2.60 and 2 at 2.75 Å) and 1 Tl at 3.35 Å", "Te1": "1 As at 2.60 Å, 2 Sn at 3.14 Å and 2 Tl at 3.42 Å", "Te2": "3 Sn (1 at 3.02 and 2 at 3.06 Å) and 2 Tl at 3.33 Å", "Te3": "2 As at 2.75 Å (103° apart), 1 Sn at 3.14 Å and 3 Tl (1 at 3.63 and 2 at 3.69 Å)"}, "lowest_mixture_of_other_formulas": [{"formula": "Tl2SnTe3", "space_group": "Pnma", "share_of_atoms": 0.5, "formation_energy_eV_per_atom": -0.316, "structure_is_from": "the Materials Project"}, {"formula": "As2Te3", "space_group": "C2/m", "share_of_atoms": 0.232, "formation_energy_eV_per_atom": -0.007, "structure_is_from": "the Materials Project"}, {"formula": "Sn3Te4", "space_group": "R-3m", "share_of_atoms": 0.194, "formation_energy_eV_per_atom": -0.252, "structure_is_from": "Alexandria"}, {"formula": "As", "share_of_atoms": 0.074}], "energy_above_that_mixture_meV_per_atom": 58}, "notes_on_the_results": {"notes": ["DFT reaches this structure both by itself and after a learned potential has taken the relaxation's first steps. No distortion of lower symmetry was looked for, except any that an order of spins or orbitals brings, so the crystal may be unstable against one.", "The formation energy is relative to hcp Tl, grey Sn, grey As and trigonal Te.", "No moments survive from a start with parallel spins.", "It has no gap, as the valence and conduction bands overlap, by at least 0.29 eV.", "With spin–orbit coupling it has no gap, as the valence and conduction bands overlap by at least 0.27 eV. Without it there is none, as they overlap by at least 0.29 eV. The two overlaps come from different k-points, so a change in them needn't all be the coupling's."], "on_the_method": {"known_error": "On compounds with a large volume per atom in our tests, it missed measured formation enthalpies by 0.06 eV per atom and volumes by 1.7% on average. Its competing phases and elements may have used any of our builds. Put on one zero, their energies agreed within 0.13 meV per atom in nine of ten, but about one magnetic run in fifty ended in another state."}}, "run_times": {"relaxation_and_ground_state": ["The learned potential PET-MAD, first guess at the structure, which DFT may not use (12 atoms): 13 s on 4 vCPUs (Intel Xeon).", "Our DFT code, r²SCAN+rVV10 single point, 2 runs (12 atoms, 24 k-points, spin-polarised): 22 to 23 s each on 4 vCPUs (Intel Xeon).", "Our DFT code, r²SCAN+rVV10 single point, 2 runs (12 atoms, 84 k-points, light settings): 6 s and 18 s (spin-polarised) on 16 vCPUs (Intel Xeon).", "Our DFT code, r²SCAN+rVV10 relaxation, 4 runs (12 atoms): from 13 s (36 k-points, 7 steps) to 36 s (100 k-points, 10 steps) on 16 vCPUs (Intel Xeon), summing to 95 s.", "Our DFT code, r²SCAN+rVV10 single point with band energies, 3 runs (12 atoms, 120 k-points): from 10 s (bands at 15 k-points) to 30 s (bands at 191 k-points) on 16 vCPUs (Intel Xeon), summing to 53 s.", "Our DFT code, r²SCAN+rVV10 single point with density of states (12 atoms, 48 k-points, 384-point k-mesh for the density of states): 20 s on 16 vCPUs (Intel Xeon).", "Our DFT code, r²SCAN+rVV10+SOC single point with density of states (12 atoms, 48 k-points, 384-point k-mesh for the density of states): 1.7 min on 16 vCPUs (Intel Xeon).", "Our DFT code, r²SCAN+rVV10+SOC single point with band energies (12 atoms, 48 k-points, bands at 14 k-points): 36 s on 16 vCPUs (Intel Xeon).", "Together these used 92 vCPU-minutes."]}}